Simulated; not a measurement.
{"property": "core-level binding energies and their shifts (XPS)", "surface": "Si₀.₅Ge₀.₅(100)-(2×1), with one Cl on each dimer atom", "species": "AlMe3 (trimethylaluminium), after a reaction on the surface. It is split into C2H6AlCl (with Cl from the slab, bonded to the surface's Cl) and CH3 (bonded to the surface's Si). Within the adsorbate 1 Al–C bond opened. Within the slab 1 Si–Cl bond opened.", "structure_from": "r²SCAN+rVV10 in our DFT code relaxed it, after a search with a learned potential. That search was for the whole adsorbate and met this product on the way, so other products may lie lower, and the barrier to it wasn't calculated. In that functional it lies at -1.64 eV from the clean slab and the free adsorbate.", "series": ["Core levels of the products of the adsorption of the methylaluminium chlorides on Si₀.₅Ge₀.₅(100)-(2×1), with one Cl on each dimer atom, changing the number of Cl", "Core levels of the products of the adsorption of compounds of Al on Si₀.₅Ge₀.₅(100)-(2×1), with one Cl on each dimer atom, changing the ligands", "Core levels of the products of the adsorption of the compounds MMe3 on Si₀.₅Ge₀.₅(100)-(2×1), with one Cl on each dimer atom, changing the central atom M", "Core levels of the products of the adsorption of AlMe3 on the Cl-ended (100) faces of Si and Ge, changing the share of Ge", "Core levels of the products of the adsorption of AlMe3 on Si₀.₅Ge₀.₅(100), changing how the surface is ended"], "slab": "The slab was cut from the bulk crystal, with 7 atomic layers and an H-capped back. The lowest 2 layers and their H are held. Here its cell has 28 Si, 28 Ge, 25 H, 8 Cl, Al and 3 C in all, on 1.22 nm², which makes 0.82 of the added species per nm². The alloy is one random arrangement, with each layer half Ge and every dimer Si–Ge, whereas Ge gathers at a real face.", "definition": "A binding energy is the energy that takes one electron out of that atom's core shell, with the other electrons relaxed and the nuclei held, as in the main line of an X-ray photoelectron spectrum (XPS). It counts from the clean face's vacuum level, with the substrate's own lines held where they are on the clean face, as spectra are aligned in practice. A measured spectrum counts from the sample's Fermi level, and so lies several eV lower, so it's the distances between the lines here, the substrate's included, that compare with one. A shift is this line less the other, so that a positive one is a higher binding energy. Its initial-state part is the change in the depth of the shell's Kohn–Sham level without a hole, and its final-state part is the rest, which is negative where the hole is better screened. Satellites, multiplets and vibrations are left out.", "method": "Plane-wave PAW DFT in VASP 6.6.1, in r²SCAN, HSE06 and PBEsol, all on that one structure, with a cutoff of 450 eV, real-space projectors, Gaussian smearing of 0.05 eV, a shifted 2×2 mesh, and the Coulomb kernel cut off across the vacuum. The PAW files are Si_GW, Ge_d, H, Cl_GW, Al_GW and C. Each energy is the difference of two self-consistent total energies, with and without the hole (ΔSCF). The hole is spherical and has no spin, and the rest of the core is frozen. The runs have no spin. The electron leaves the slab. Our own classical correction turns the thin slab, with a hole in every cell, into a thick solid with one hole. It treats the hole as a charge in a layered dielectric (after Komsa and Pasquarello, Phys. Rev. Lett. 110, 095505, 2013), whose permittivity is the slab's own answer to a field in r²SCAN. With a hole the bands' fillings are held, with few or no empty bands, so VASP's warnings of too few bands and of their order are expected. The energy is minimised until a step gains under 3 meV, or for at most 16 steps (twice, if those still gain over 30), in PBEsol from the ground state's orbitals, and then in each other functional from the last one's. That aims at the state which grows out of the ground state, though where the hole pulls an empty level down, electrons can drift into it. Ge's 3d shell is in the valence, so a hole in its 3p shell stands in for one in 3d. HSE06 took one point of that mesh, plus r²SCAN's change from there to the whole mesh. Charges are Bader's, from critic2, and count the hole's own. They're only a rough guide to a shift, since a hole makes its atom's basin swell, and the border between two atoms of one element moves easily. So a species' gain of Bader electrons overstates what the hole draws from the slab, most of all where its atom is bonded to the surface. A bond here is a distance within about 0.4 Å of the sum of two covalent radii. For H that is 0.3 Å, so a line's fragment may be named without an H that bridges to the surface.", "scale": "The calculation gives only differences, so each functional is made to match one measured line of each element, which no shift depends on: Al 2p3/2 at 72.7 eV from the Fermi level in aluminium (as given by Preobrajenski et al., 2021), with HSE06 made to match r²SCAN on AlCl3 gas instead; C 1s at 290.84 eV in CH4 gas (as given by Wang and Chong, 2025); Si 2p3/2 at 107.1 eV in SiH4 gas (our estimate from the 107.3 eV that Ozaki et al., 2016 give for Si 2p, which we take for the doublet's centre); Cl 2p3/2 at 207.39 eV in HCl gas (as given by Beach, 1985); Ge 3d5/2 at 36.85 eV in GeH4 gas (our estimate from the unresolved doublet's 36.9 eV in Perry and Jolly, 1973, on a later calibration). ", "known_errors": "Our lab check was on bare and ended faces of Si, Ge, diamond and SiC, small organic molecules on Si and Ge, and bare III–V faces. r²SCAN missed 31 measured shifts between two lines of one element in one sample by 0.12 eV on average, or 25% of their mean size (HSE06 by 0.12 eV and PBEsol by 0.14 eV), and by 0.6 at most, and had the right sign in 24 of the 25 of 0.2 eV or more. It missed 6 distances between lines of unlike elements by 0.17 eV on average, or 0.06% (HSE06 by 0.16 eV and PBEsol by 0.24 eV), and by 0.3 at most. In a change of those from one species or surface to another it missed by 0.23 eV, or 25% of the changes' mean size. That met our own marks. It had no case like this one, with such a species on this sort of substrate, so these values' errors may be larger. The scale of Al is set in a metallic crystal, and carries over to other materials less well. On such scales r²SCAN's binding energies of gases were off from measurements by -0.1 to +0.1 eV for Sn, -1.2 to -0.3 eV for Ti, -1.1 to -0.3 eV for Cr, +0.3 to +0.4 eV for Fe and +0.2 to +0.9 eV for Co (at most 0.3%), and no other element was tested. A distance between such a line and another element's has that error too, and shifts between like compounds should be surer. On the molecules by which we chose the PAW files, r²SCAN's shifts differed on average from those of all-electron PySCF, whose whole core relaxes, by 0.15 eV for Al (6%; 6 molecules; 0.09 eV in the final-state part alone), 0.05 eV for C (1%; 10 molecules; 0.03 eV in the final-state part alone), 0.18 eV for Si (7%; 6 molecules; 0.11 eV in the final-state part alone), 0.09 eV for Cl (3%; 7 molecules; 0.03 eV in the final-state part alone) and 0.04 eV for Ge (1%; 5 molecules; 0.10 eV in the final-state part alone). In tests on a few insulators and semiconductors, a line moved by 0.03 eV on average and 0.16 at most with the holes twice as far apart, at the same coverage (21 holes, in PBEsol); by 0.03 eV on average and 0.10 at most with a thicker slab (9 holes, in PBEsol); by 0.01 eV on average and 0.08 at most with a finer k-mesh (15 holes, in PBEsol); by 0.03 eV on average and 0.13 at most with a cutoff of 600 eV and exact projectors (9 holes, in r²SCAN). Between our thin slabs of one compound, the distance of the substrate's own lines from each other varies by up to about 0.4 eV (0.7 in SrTiO₃). No shift of a surface species from a free molecule was checked against measurements, and such a one also has the error of the face's vacuum level. The lines are for this coverage, and include the field of the species in the other cells. In three PBEsol tests outside metals, a quarter of the coverage moved a line by 0.14 to 0.37 eV, or 14 to 27% of the species' change to the vacuum level. A line also depends on its structure: bonds 0.02 Å shorter moved one molecule's Hf 4f by 0.22 eV.", "substrate": {"about": "Its own lines are of a hole on one atom near the clean slab's middle, which is only 6 Å under its outermost atoms, moved by their initial-state shifts to the mean of that element's atoms there.", "binding_energy_eV": {"Si 2p3/2": {"r²SCAN": 105.31, "HSE06": 105.43, "PBEsol": 105.36}, "Ge 3d5/2": {"r²SCAN": 34.98, "HSE06": 35.11, "PBEsol": 34.96}}, "standard_deviation_of_those_atoms'_levels_in_r²SCAN_eV": {"Si": 0.14, "Ge": 0.1}, "electronic_permittivity_in_the_slab's_middle_in_r²SCAN": 12.5, "change_of_the_vacuum_level_from_the_clean_face's_in_r²SCAN_eV": -0.27}, "lines": [{"line": "Al 2p3/2", "atom": "Al1", "which_is": "Al in C2H6Al, bonded to 2 C, and to 2 Cl of the surface", "atoms_like_it_with_itself": 1, "bond_lengths_ang": {"C": [1.94, 1.95], "surface Cl": [2.2, 2.41]}, "height_over_the_clean_face's_outermost_heavy_atom_ang": 1.3, "binding_energy_eV": {"r²SCAN": 78.94, "HSE06": 78.92, "PBEsol": 78.77}, "shifts": [{"from": "free AlMe3's Al bonded to 3 C", "eV": {"r²SCAN": -0.4, "HSE06": -0.38, "PBEsol": -0.54}, "initial-state_part_in_r²SCAN_eV": 1.3, "final-state_part_in_r²SCAN_eV": -1.7}], "in_r²SCAN": {"bader_charge_without_and_with_the_hole_e": [2.29, 2.33], "species'_gain_of_bader_electrons_with_the_hole": 0.39, "correction_for_the_hole's_images_already_included_eV": 3.04}}, {"line": "C 1s", "atom": "C2", "which_is": "C in CH3, bonded to 3 H, and to Si of the surface", "atoms_like_it_with_itself": 1, "bond_lengths_ang": {"H": [1.09, 1.09, 1.09], "surface Si": [1.86]}, "height_over_the_clean_face's_outermost_heavy_atom_ang": -0.2, "binding_energy_eV": {"r²SCAN": 289.19, "HSE06": 289.23, "PBEsol": 289.16}, "shifts": [{"from": "free AlMe3's C bonded to 3 H and Al", "eV": {"r²SCAN": -0.27, "HSE06": -0.25, "PBEsol": -0.38}, "initial-state_part_in_r²SCAN_eV": 1.81, "final-state_part_in_r²SCAN_eV": -2.08}], "in_r²SCAN": {"bader_charge_without_and_with_the_hole_e": [-0.73, -1.46], "species'_gain_of_bader_electrons_with_the_hole": 0.3, "correction_for_the_hole's_images_already_included_eV": 2.69}}, {"line": "C 1s", "atom": "C3", "which_is": "C in C2H6Al, bonded to 3 H and Al", "atoms_like_it_with_itself": 2, "bond_lengths_ang": {"H": [1.09, 1.09, 1.1], "Al": [1.94]}, "height_over_the_clean_face's_outermost_heavy_atom_ang": 2.0, "binding_energy_eV": {"r²SCAN": 288.47, "HSE06": 288.52, "PBEsol": 288.53}, "shifts": [{"from": "free AlMe3's C bonded to 3 H and Al", "eV": {"r²SCAN": -0.99, "HSE06": -0.96, "PBEsol": -1.01}, "initial-state_part_in_r²SCAN_eV": 0.44, "final-state_part_in_r²SCAN_eV": -1.43}], "in_r²SCAN": {"bader_charge_without_and_with_the_hole_e": [-0.72, -1.36], "species'_gain_of_bader_electrons_with_the_hole": 0.12, "range_of_the_like_atoms'_initial-state_shifts_from_this_one_eV": [0.0, 0.08], "correction_for_the_hole's_images_already_included_eV": 3.17}}, {"line": "Si 2p3/2", "atom": "Si4", "which_is": "surface Si bonded to Si and 2 Ge, and to C of the species", "atoms_like_it_with_itself": 1, "bond_lengths_ang": {"Si": [2.36], "Ge": [2.4, 2.46], "species C": [1.86]}, "height_over_the_clean_face's_outermost_heavy_atom_ang": -2.0, "binding_energy_eV": {"r²SCAN": 105.4, "HSE06": 105.52, "PBEsol": 105.43}, "shifts": [{"from": "the substrate's own line", "eV": {"r²SCAN": 0.09, "HSE06": 0.08, "PBEsol": 0.07}, "initial-state_part_in_r²SCAN_eV": -0.12, "final-state_part_in_r²SCAN_eV": 0.21}], "in_r²SCAN": {"bader_charge_without_and_with_the_hole_e": [1.1, -0.2], "correction_for_the_hole's_images_already_included_eV": 2.49}}, {"line": "Cl 2p3/2", "atom": "Cl5", "which_is": "surface Cl bonded to Al of the species", "atoms_like_it_with_itself": 1, "bond_lengths_ang": {"species Al": [2.2]}, "height_over_the_clean_face's_outermost_heavy_atom_ang": -0.5, "binding_energy_eV": {"r²SCAN": 203.94, "HSE06": 203.94, "PBEsol": 203.91}, "in_r²SCAN": {"bader_charge_without_and_with_the_hole_e": [-0.83, -0.07], "correction_for_the_hole's_images_already_included_eV": 2.76}}, {"line": "Cl 2p3/2", "atom": "Cl6", "which_is": "surface Cl bonded to Ge, and to Al of the species", "atoms_like_it_with_itself": 1, "bond_lengths_ang": {"Ge": [2.27], "species Al": [2.41]}, "height_over_the_clean_face's_outermost_heavy_atom_ang": 0.1, "binding_energy_eV": {"r²SCAN": 204.93, "HSE06": 204.96, "PBEsol": 204.84}, "in_r²SCAN": {"bader_charge_without_and_with_the_hole_e": [-0.63, -0.01], "correction_for_the_hole's_images_already_included_eV": 2.71}}], "agreement_of_the_functionals": {"shifts_whose_sign_they_agree_on": 3, "shifts_whose_sign_they_disagree_on": 0, "other_shifts_within_0.1_eV_of_zero_in_one_or_more": 1, "their_mean_span": "0.09 eV, or 21% of the shifts' mean size"}, "clean_face's_top_atoms'_binding_energies_in_r²SCAN_eV": ["Cl bonded to Ge, 0.1 Å deep: 204.16", "Si bonded to Cl and 3 Ge, 2.0 Å deep: 106.12", "Cl bonded to Si, 0.1 Å deep: 204.76", "Si bonded to Cl, Si and 2 Ge, 2.1 Å deep: 106.08", "Si bonded to Cl, 2 Si and Ge, 2.1 Å deep: 106.07"], "structure": {"about": "In Å, with z along the outward normal. The atoms with lines are numbered, and the rest of the species and the slab's nearest atoms follow.", "cell_ang": [[11.067, 0.0, 0.0], [0.0, 11.067, 0.0], [0.0, 0.0, 25.0]], "atoms": ["Al1 0.00 0.00 0.00", "C2 3.48 1.63 -1.46", "C3 -1.75 -0.49 0.69", "Si4 3.67 1.14 -3.24", "Cl5 0.14 1.22 -1.83", "Cl6 0.48 -2.06 -1.17", "H 3.07 0.80 -0.88", "H 2.81 2.49 -1.35", "H 4.46 1.89 -1.06", "C 1.51 0.25 1.20", "H 1.82 1.30 1.27", "H 2.40 -0.33 0.93", "H 1.23 -0.06 2.21", "H -1.62 -1.32 1.40", "H -2.23 0.32 1.25", "H -2.45 -0.82 -0.08", "Ge 0.92 -1.90 -3.40", "Si 4.51 2.84 -4.65", "Ge 1.82 0.14 -4.41", "Ge 5.33 -0.67 -3.35", "Cl -3.08 1.74 -1.28", "Cl 5.74 -6.60 -1.46", "Cl 5.81 -1.23 -1.31", "Cl 0.34 4.69 -1.25", "Ge -1.15 2.97 -4.43", "Cl -2.56 -3.89 -1.51", "Cl 3.22 -4.12 -1.51", "Si 2.67 -3.62 -3.41"]}, "run_times": ["the ground state of a slab in VASP, in PBEsol and then r²SCAN, with its answer to a field (93 atoms): 1,130 s on 16 vCPUs (AMD EPYC).", "the ground state of a slab in VASP, in PBEsol and then r²SCAN and then HSE06 (93 atoms): 1,040 s on 16 vCPUs (Intel Xeon).", "a core hole of a slab in VASP, in PBEsol and then r²SCAN, 6 runs (93 atoms): 449 to 756 s each on 16 vCPUs (AMD EPYC, Intel Xeon).", "a core hole of a slab in VASP, in PBEsol and then r²SCAN and then HSE06, 6 runs (93 atoms): 769 to 1,151 s each on 16 vCPUs (AMD EPYC, Intel Xeon)."]}